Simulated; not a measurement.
{"formula": "K3Ta2MoO9", "space_group": "C2/m", "property": "effective masses", "method": {"name": "r²SCAN+U without spin–orbit coupling or phonons, as the bare bands' conductivity masses, averaged over each edge's carriers at 300 K", "program": "The DFT code and BoltzTraP2 26.3.1", "known_error": "We have no test on magnets, whose masses depend strongly on the functional and the U."}, "notes": ["A carrier's mass is the harmonic mean over directions.", "The distance to the next band is the least at one k-point, among the states within 0.1 eV of the edge.", "The masses are averaged over magnetic domains.", "Spin–orbit coupling on its heavy atoms can change the masses markedly.", "The moments are held in their order, which a real crystal may have lost at 300 K. Another order, even of nearly the same energy, can halve or double a heavy mass.", "Values are capped at 50 mₑ. A heavier mass is only rough, and the interpolation's noise can make it far too light.", "These masses can depend strongly on the U, and with the same U two codes differed by a quarter in one of our tests. Real carriers in such a crystal may hop as small polarons, which are left out.", "The remaining notes are on the crystal's structure and ground state.", "The gap in r²SCAN+U may be too narrow, but a U on Mo or W can also open a gap in a crystal that is really a metal.", "r²SCAN+U can choose the wrong magnetic order, or give one to a crystal that really has none.", "A U can give moments to a compound with one d electron that really has none, as it does the metal SrVO₃, and VO₂, whose ions really pair.", "With a U, an order of the d orbitals can distort a crystal far more than it really does."], "structure": {"cell": {"a": 9.732, "b": 5.643, "c": 6.897, "beta": 90.43}, "sites": [["K", "2a", 0, 0, 0], ["K", "4i", 0.3336, 0, 0.3345], ["Ta", "4i", 0.3359, 0, 0.8329], ["Mo", "2c", 0, 0, 0.5], ["O", "2b", 0, 0.5, 0], ["O", "4e", 0.25, 0.25, 0], ["O", "4i", 0.1567, 0, 0.6633], ["O", "8j", 0.0879, 0.2532, 0.3333]], "relaxed_in": "r²SCAN+U (U = 2.7 eV on Mo)", "starting_structure": "a calculated one from the Alexandria database"}, "values": {"electron_mass_mₑ": 0.54, "electron_masses_by_direction_mₑ": {"along [101]": 0.36, "across that direction": 0.71}, "electron_density_of_states_mass_mₑ": 1.4, "effective_density_of_conduction_states_at_300_K_per_cm3": 4.4e+19, "distance_to_the_next_conduction_band_of_its_spin_eV": 0.04, "hole_mass_mₑ": 1.6, "hole_masses_by_direction_mₑ": {"at 19° from [10−1]": 1.0, "along b": 1.2, "along [101]": "over 50"}, "hole_density_of_states_mass_mₑ": 4.2, "effective_density_of_valence_states_at_300_K_per_cm3": 2.1e+20, "distance_to_the_next_valence_band_of_its_spin_eV": 0.98}, "ground_state": {"method": "r²SCAN+U", "program": "dft", "energy_above_hull_meV_per_atom": 32, "magnetic_order": "antiferromagnetic"}, "notes_on_the_results": {"notes": ["Holes: 1.04 mₑ at 19° from [10−1], 1.16 along b and 270 along [101], with a harmonic mean of 1.64. Their density-of-states mass, with all bands and valleys, is 4.16 mₑ. At the edge's own wavevector, the next band of its spin lies 1.31 eV lower. Among the states within 0.1 eV of the edge, that vertical distance falls to about 0.98 eV.", "The magnetic cell is twice as large as the crystal's primitive cell. That folds the bands, so the next band can be the same one, brought from another wavevector.", "The remaining notes are on the crystal's structure and ground state.", "The crystal's relaxation began in space group P-3m1 with 15 atoms in the primitive cell, and didn't keep that symmetry."]}, "run_times": {"this_property": ["r²SCAN+U single point with band energies, 6 runs (30 atoms, 120 k-points, spin-polarised): from 68 s (bands at 82 k-points) to 4.2 min (bands at 320 k-points) on 16 vCPUs (Intel Xeon), summing to 16 min.", "BoltzTraP2, band interpolation and Boltzmann transport (30 atoms, 8 bands, 611 irreducible k-points): 11 s on 4 vCPUs (AMD EPYC).", "Together these used 4.1 vCPU-hours."]}}